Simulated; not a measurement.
{"formula": "SrCu2GeS4", "space_group": "P3_221", "property": "electronic permittivity and Born charges", "method": {"name": "HSE06 perturbation theory, with the ions held, on the structure from r²SCAN", "program": "our DFT code", "known_error": "In our tests of HSE06 on 19 crystals without moments, the electronic permittivity was typically 2% from the measured one, and at worst 35% too low."}, "notes": ["Those differ slightly, which adds to the error of any difference between the runs, and can by itself fail a check.", "The indices and the reflectance, at normal incidence, hold well below the gap and above the vibrations, and the polarisability is by Clausius and Mossotti's relation. A single permittivity is a mean over directions, and the single index and the reflectance follow from the mean electronic permittivity. The principal indices are listed lowest first, and the birefringence is their spread.", "Tensors have x along a and y in the plane of a and b, and a Born tensor is that of the atom at its site's listed position, with a row for each direction of the field. An element's sites are numbered in the structure's order.", "The structure's stability wasn't tested in HSE06.", "The remaining notes are on the crystal's structure and ground state.", "r²SCAN puts Cu's and Ag's filled d levels too high, so such a compound's gap is typically 0.6 to 1.1 eV too narrow, and can close."], "structure": {"cell": {"a": 6.138, "c": 15.208}, "sites": [["Sr", "3a", 0.4454, 0, "2/3"], ["Cu", "6c", 0.0752, 0.4237, 0.5782], ["Ge", "3b", 0.2854, 0, "1/6"], ["S", "6c", 0.0371, 0.5277, 0.948], ["S", "6c", 0.1022, 0.7674, 0.5022]], "relaxed_in": "r²SCAN", "starting_structure": "a measured one from the Crystallography Open Database"}, "values": {"electronic_permittivity": 6.01, "refractive_index": 2.45, "principal_refractive_indices": [2.451, 2.451, 2.452], "birefringence": 0.001, "reflectance_below_the_gap": 0.177, "electronic_polarisability_Å3_per_formula_unit": 24.7, "electronic_permittivity_tensor": [[6.01, 0, 0], [0, 6.01, 0], [0, 0, 6.01]], "born_charges_e": [{"site": "Sr", "mean": 2.68, "tensor": [[2.23, 0, 0], [0, 2.96, 0.47], [0, 0.13, 2.85]]}, {"site": "Cu", "mean": 0.7, "tensor": [[0.67, 0.06, 0.01], [-0.04, 0.62, -0.01], [0.05, 0.1, 0.8]]}, {"site": "Ge", "mean": 2.85, "tensor": [[2.72, 0, 0], [0, 3.24, -0.56], [0, -0.27, 2.6]]}, {"site": "S1", "mean": -1.76, "tensor": [[-1.77, 0, 0.15], [0.08, -1.52, -0.34], [0.25, -0.44, -1.97]]}, {"site": "S2", "mean": -1.71, "tensor": [[-2.19, -0.08, -0.08], [0.06, -1.38, -0.17], [-0.13, -0.12, -1.55]]}]}, "ground_state": {"method": "r²SCAN", "program": "our DFT code", "energy_above_hull_meV_per_atom": 0, "magnetic_order": "none"}, "notes_on_the_results": {"notes": ["The field's first k-mesh was too coarse, so HSE06's response is from a finer one.", "The remaining notes are on the crystal's structure and ground state.", "The crystal's relaxation began in space group P3_2 with 24 atoms in the primitive cell, and ended within 0.03 Å of the higher symmetry of space group P3_221.", "An estimate puts this formula's other structure higher. It rests on a stored DFT result in ABINIT's r²SCAN, shifted by a fit to the scale of our DFT code's r²SCAN. Only the shift depends on a structure that a learned potential relaxed."]}, "run_times": {"this_property": ["Our DFT code, HSE06 single point (24 atoms, 9 k-points): 35 s on 16 vCPUs (AMD EPYC).", "Our DFT code, HSE06 DFPT permittivity and Born charges with their ground state (24 atoms, 9 k-points): 11 min on 32 vCPUs (AMD EPYC).", "Our DFT code, r²SCAN DFPT permittivity and Born charges with their ground state (24 atoms, 9 k-points): 90 s on 16 vCPUs (AMD EPYC).", "Our DFT code, r²SCAN DFPT permittivity and Born charges with their ground state (24 atoms, 36 k-points, further k-points of its own for the field's response): 90 s on 16 vCPUs (AMD EPYC).", "Our DFT code, HSE06 DFPT permittivity and Born charges with their ground state (24 atoms, 50 k-points, further k-points of its own for the field's response): 4.6 min on 32 vCPUs (AMD EPYC).", "Together these used 9.1 vCPU-hours."]}}